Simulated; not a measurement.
{"formula": "C16H18O3", "space_group": "P2_1", "property": "refractive index and optical absorption", "method": {"name": "r²SCAN+rVV10 by independent particles, moved to HSE06's gap, without excitons, local fields, phonons or spin–orbit coupling", "program": "dft", "known_error": "In our tests on three crystals of molecules or rare-gas atoms the refractive index was 6 to 9% too high, partly because their relaxed cells are denser than the measured ones."}, "notes": ["Local fields, which are strong in a molecule or a molecular ion, would lower the index most along its bonds, and can halve the birefringence, though they hardly changed a carbonate's.", "The onsets rest on HSE06's gap, which is too narrow in such crystals, and leave out excitons, which lower a real edge and so take back much of that error, or reverse it. In our two tests, that gap lay 0.3 and 0.4 eV above the measured edge of absorption.", "Coordinates of k are in the reciprocal axes of the conventional cell.", "The remaining notes are on the crystal's structure and ground state.", "In a crystal of molecules, the gap in r²SCAN+rVV10 was typically 35 to 45% narrower than by G₀W₀ in our tests."], "structure": {"cell": {"a": 8.648, "b": 5.01, "c": 14.232, "beta": 104.68}, "sites": [["C", "2a", 0.0095, 0, 0.1743], ["C", "2a", 0.0285, 0.1694, 0.706], ["C", "2a", 0.058, 0.6496, 0.9142], ["C", "2a", 0.0828, 0.2999, 0.7949], ["C", "2a", 0.1244, 0.9596, 0.6705], ["C", "2a", 0.1237, 0.7423, 0.3512], ["C", "2a", 0.1631, 0.0684, 0.2303], ["C", "2a", 0.1919, 0.5713, 0.9783], ["C", "2a", 0.191, 0.4374, 0.5093], ["C", "2a", 0.2149, 0.9377, 0.3191], ["C", "2a", 0.2219, 0.6524, 0.4439], ["C", "2a", 0.2523, 0.2545, 0.8558], ["C", "2a", 0.2709, 0.3156, 0.964], ["C", "2a", 0.3584, 0.7973, 0.4599], ["C", "2a", 0.3666, 0.4247, 0.8144], ["C", "2a", 0.3865, 0.3677, 0.2514], ["H", "2a", -0.0042, 0.8284, 0.9269], ["H", "2a", 0.091, 0.7589, 0.6887], ["H", "2a", 0.1054, 0.9689, 0.592], ["H", "2a", 0.0932, 0.4862, 0.5422], ["H", "2a", 0.1602, 0.2499, 0.4697], ["H", "2a", 0.2143, 0.1532, 0.9955], ["H", "2a", 0.2523, 0.9811, 0.7022], ["H", "2a", 0.241, 0.6829, 0.0446], ["H", "2a", 0.2832, 0.044, 0.8517], ["H", "2a", 0.2976, 0.4028, 0.5683], ["H", "2a", 0.3602, 0.4686, 0.3134], ["H", "2a", 0.3432, 0.6363, 0.8225], ["H", "2a", 0.3495, 0.3839, 0.7371], ["H", "2a", 0.4253, 0.5108, 0.2047], ["H", "2a", 0.4646, 0.7993, 0.5193], ["H", "2a", 0.4799, 0.2196, 0.2766], ["H", "2a", 0.4915, 0.3879, 0.8516], ["H", "2a", 0.4839, 0.1571, 0.0085], ["O", "2a", 0.2456, 0.2487, 0.1916], ["O", "2a", 0.3593, 0.971, 0.3857], ["O", "2a", 0.4357, 0.3306, 0.0158]], "relaxed_in": "r²SCAN+rVV10", "starting_structure": "a measured one from the Crystallography Open Database"}, "values": {"refractive_index_at_long_wavelengths": 1.83, "electronic_permittivity": 3.33, "refractive_index_at_589_nm": 1.91, "refractive_index_at_589_nm_by_polarisation": {"at 37° from a": 1.74, "along b": 1.76, "at 52° from c": 2.19}, "birefringence_at_long_wavelengths": 0.334, "birefringence_at_589_nm": 0.45, "abbe_number": 12, "onset_of_direct_absorption_at_1_per_μm_eV": 3.45, "onset_above_band_gap_eV": 0.04, "onset_of_direct_absorption_at_10_per_μm_eV": 3.51, "direct_absorption_at_589_nm_per_μm": 0, "efficiency_of_an_ideal_solar_cell_0.5_μm_thick_by_direct_absorption_percent": 1.4}, "ground_state": {"method": "r²SCAN+rVV10", "program": "dft", "energy_above_hull_meV_per_atom": 183, "magnetic_order": "none"}, "notes_on_the_results": {"notes": ["Every transition is moved up by 0.72 eV, which makes the least direct gap 3.45 eV, as in HSE06. The band gap in HSE06 is 3.42 eV, and without phonons nothing is absorbed between the two.", "The transition across r²SCAN+rVV10's least direct gap, at the zone-boundary point k = (0.5, 0, −0.5), is allowed: its Kane energy 2|p|²/m is 1.60 eV, as a mean over polarisations.", "Some polarisation reaches 1 per μm at 3.45 eV, and at 3.84 eV all of them do, a spread of 0.39 eV. The first polarisation lies at 51° from c and the last along b, 90° apart.", "Up to 10 eV, the mean ε₂, smoothed by 0.1 eV, has 5 peaks, of which the lowest in energy and the most prominent are 5.5 at 3.8 eV, 1.8 at 4.4 eV, 2.6 at 5.3 eV and 1.9 at 7.3 eV.", "The remaining notes are on the crystal's structure and ground state.", "Its volume ends 5% smaller than in the measured structure from which it began. The calculation leaves out thermal and zero-point expansion."]}, "run_times": {"this_property": ["HSE06 single point with band energies (74 atoms, 18 k-points, bands at 7 k-points): 28 s on 32 vCPUs (AMD EPYC).", "r²SCAN+rVV10 single point with independent-particle optics (74 atoms, 36 k-points, 18-point k-mesh for the optics, 259 bands, k·p interpolation between the k-points): 34 s on 16 vCPUs (AMD EPYC).", "r²SCAN+rVV10 single point with independent-particle optics (74 atoms, 36 k-points, 1 k-point for the optics, 98 empty bands): 33 s on 16 vCPUs (AMD EPYC).", "Together these used 33 vCPU-minutes."]}}